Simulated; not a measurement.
{"formula": "Sc3MnNi2", "space_group": "P4/mmm", "property": "magnetocrystalline anisotropy and orbital moments", "method": {"name": "r²SCAN with spin–orbit coupling, in the projected form, by second variation, summed by tetrahedra", "program": "dft", "known_error": "On 20 ferromagnetic metals in our tests, given their measured structures and orders, it had the measured easy direction for 16 and the anisotropy constant within a factor of two for 10, but another order can reverse its sign. r²SCAN has no unique form for spins that can tilt. On 60 random magnets with small cells, in the DFT code but with smearing, older PAW data and coarser k-meshes, the spin–orbit part in its multicollinear form, which we trust less, differed from the projected form's by a median of 21%, and had the other sign for 6. In the projected form, second variation came within 10% of self-consistent runs for 56 of the 58 of those that had both."}, "notes": ["In the calculated order, spins are opposed in half of the Mn–Mn pairs at 3.20 Å and in all at 4.52 Å. The real crystal's pattern can be another.", "The anisotropy is for 0 K, and includes the dipolar energy. We haven't tested the orbital moments against measurements.", "The remaining notes are on the crystal's structure and ground state.", "r²SCAN can give a metal moments that are too large, or that the real one lacks, and can choose the wrong order."], "caution": "The crystal's structure or ground state is in some doubt; see the notes after the results.", "values": {"anisotropy_constant_MJ_per_m3": 0.009, "anisotropy_energy_meV_per_magnetic_atom": 0.0056, "easy_axis": "a", "hard_axis": "b", "direction_is_clear_of_the_k_point_error": true, "orbital_moments_μB": {"spins along a": {"Mn": 0.007, "Ni": 0.018}, "spins along c": {"Mn": 0.012, "Ni": 0.01}}}, "structure": {"cell": {"a": 3.198, "c": 9.871}, "sites": [["Sc", "1a", 0, 0, 0], ["Sc", "2g", 0, 0, 0.3111], ["Mn", "1d", 0.5, 0.5, 0.5], ["Ni", "2h", 0.5, 0.5, 0.1565]], "relaxed_in": "r²SCAN", "starting_structure": "a calculated one from the Alexandria database"}, "ground_state": {"method": "r²SCAN", "program": "dft", "energy_above_hull_meV_per_atom": 36, "magnetic_order": "antiferromagnetic"}, "notes_on_the_results": {"notes": ["Spin–orbit coupling is added to the collinear state by second variation. In r²SCAN the spin moments within atomic spheres are Mn ±3.94, Ni ±0.25 μB.", "The easiest direction is a. Spins along c cost 0.0056 meV per magnetic atom more, and along b, the hardest, 0.1020. The barrier between the first two is K = 0.0090 MJ/m³, to within about 0.0027 from the k-points and how they are summed. The order has less symmetry than the crystal, and this is for the domain whose spins are reversed by the shortest step along b and kept by that along a.", "In meV per magnetic atom, the energy along c less that along a is made of −0.036 from spin–orbit coupling in second variation with smearing, +0.000 from removing the smearing and +0.042 from the dipolar fields between the atoms (without a sample's shape). Half the change in each element's spin–orbit energy is Sc −0.008, Mn −0.039, Ni +0.011. That splits what two elements cause together equally between them, and would add up to the first part if second order were exact.", "Orbital moments are means over a site's atoms, projected on orthogonalised (Löwdin) atomic orbitals, in second variation, and positive where parallel to the atom's spin.", "The dipolar part is summed over the spin density of the run without spin–orbit coupling. It leaves out each atom's field on itself, taking an atom to be all the points that lie nearest to it. With touching spheres as the atoms, it would be +0.038 meV per magnetic atom, in place of +0.042.", "In its projected form, r²SCAN sees the spin density only along the direction that is being tested, so a tilt of the spins away from that direction has no exchange field.", "The finest k-mesh has 1,600 points. The directions' energies are summed on it by tetrahedra, which have no smearing but converge more slowly with the k-mesh. The density, the spin and orbital moments and the elements' shares have a Gaussian smearing of 0.1 eV. The PAW data and the cutoff, of 528 eV, are the defaults of the DFT code.", "The remaining notes are on the crystal's structure and ground state.", "In its magnetic order, a distortion strains the crystal by up to 0.9%, which is averaged out in the structure that is given."]}, "run_times": {"this_property": ["r²SCAN single point (12 atoms, 200 k-points, spin-polarised): 16 s on 8 vCPUs (Intel Xeon).", "NumPy and SciPy, dipolar sum over the spin density: 3 s on 8 vCPUs (Intel Xeon).", "r²SCAN single point with force-theorem magnetic anisotropy, continued from the converged state (12 atoms, 200 k-points, 1,600-point k-mesh for the non-self-consistent bands, spin-polarised): 2.3 min on 8 vCPUs (Intel Xeon).", "Together these used 21 vCPU-minutes."]}}